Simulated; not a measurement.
{"material": "amorphous Si₇₀N₁₃O₉H₈ at 2.172 g/cm³", "family": "covalent amorphous films", "design": {"base": "Si", "second": "N", "second_percent": 13, "third": "H", "third_percent": 8, "fourth": "O", "fourth_percent": 9, "packing": 89}, "nominal_atomic_percent": {"H": 8.0, "N": 13.0, "O": 9.0, "Si": 70.0}, "method": "One cell of this glass, which learned potentials quenched from the melt and DFT then relaxed. One cell's values scatter about the glass's. Springs hindered gas molecules from forming while it was hot, and O from bonding to C or H. The density is an input. So fast a quench leaves far more dangling bonds than a real film has, and the composition may really crystallise or unmix. VASP then calculated the cells in r²SCAN+rVV10 at one k-point, without spin. A cell counts as relaxed if no force is over 0.15 eV/Å. A learned potential proposes how the ions follow a strain or a field, and directions in which it slides are pinned. That can leave one cell's modulus a fifth too high. The moduli are Voigt's averages, an upper bound. Neighbours are counted within 0.4 Å of the sum of their covalent radii but not across four-membered rings, and their means are over the atoms other than hydrogen. The mean bond length averages each kind of bond's median, and leaves out bonds to hydrogen. The formation energy is from the elements' crystals and molecules, whose runs had their own cutoff and k-meshes, with no correction. The electrons' responses are plain r²SCAN's. The spectrum is of independent electrons on a finer mesh, with the empty bands raised by HSE06's shift. The index is at 633 nm, from ε∞ in a finite field, with that spectrum's dispersion. A defect's absorption can pull a cell's index below √ε∞.", "check_against_measurements": {"summary": "Against measurements on deposited films, at their measured densities, this method's mean error, and its root-mean-square error in a change, were: Young's modulus 15% high and 31% (9 cases, and 4 with no value); index 31% high and 76% (10 cases, and 7 with no value); dielectric constant κ 4% low and 23% (13 cases, and 1 with no value). Over amorphous materials of all sorts, they were 1% high and 2% for 50 bond lengths, and 1% high and 13% for 53 coordination numbers. The index did no better than predicting no change. No formation energy or thermal conductivity was compared.", "properties": {"Young's modulus": {"bar": "missed, with an error in a change of 31%, against a bar of 22% and 143% for predicting no change", "least_change_taken_as_resolved": "37%"}, "dielectric constant κ": {"bar": "missed, with an error in a change of 23%, against a bar of 15% and 40% for predicting no change", "least_change_taken_as_resolved": "27%"}, "mean bond length": {"bar": "missed, with an error in a change of 2.7% among films, against a bar of 2% and 22% for predicting no change", "least_change_taken_as_resolved": "4%"}, "mean coordination number": {"bar": "missed, with an error in a change of 13% (15% among films), against a bar of 10% and 69% for predicting no change", "least_change_taken_as_resolved": "17%"}}, "failed": {"refractive index": "an error in a change of 76%, against a bar of 3.5% and 18% for predicting no change"}}, "atoms_in_the_cell": {"H": 8, "N": 14, "O": 9, "Si": 73}, "density_g_per_cm3": 2.172, "youngs_modulus_gpa": 98.826, "mean_coordination": 3.646, "mean_bond_length_angstrom": 2.152, "formation_energy_ev_per_atom": -0.396, "pressure_gpa": -1.246, "static_dielectric_constant": 11.539, "refractive_index": 3.414, "bulk_modulus_gpa": 62.303, "shear_modulus_gpa": 39.99, "electronic_dielectric_constant": 9.294, "hse06_gap_between_levels_at_gamma_ev": 0.96, "failures": [], "structure_from_the_learned_potential": {"cubic_cell_side_angstrom": 12.24, "positions_angstrom": {"H": [[6.695, 0.401, 5.045], [12.231, 10.237, 9.143], [7.215, 8.18, 10.372], [1.79, 9.303, 9.11], [2.453, 11.029, 8.02], [7.277, 6.712, 3.677], [12.216, 1.399, 11.692], [6.857, 0.033, 7.979]], "N": [[4.739, 8.239, 10.923], [1.579, 1.509, 7.326], [2.61, 0.256, 5.449], [1.233, 2.63, 9.992], [5.358, 10.459, 6.827], [1.596, 5.131, 11.032], [4.427, 10.614, 9.62], [11.197, 4.133, 10.848], [1.827, 8.337, 8.8], [5.939, 0.797, 5.602], [11.789, 0.534, 9.172], [2.372, 0.457, 9.89], [3.925, 2.71, 5.896], [4.268, 0.613, 7.801]], "O": [[7.574, 7.429, 8.03], [8.159, 3.252, 6.717], [6.198, 3.579, 4.989], [10.716, 3.244, 6.981], [9.41, 7.244, 6.138], [9.252, 5.323, 7.891], [7.299, 5.651, 6.168], [8.519, 4.322, 4.229], [9.267, 3.015, 9.191]], "Si": [[8.39, 6.45, 7.074], [7.428, 4.819, 12.066], [11.049, 8.388, 1.628], [0.267, 7.669, 8.3], [7.789, 9.867, 2.524], [10.085, 4.562, 3.762], [5.124, 9.515, 8.367], [3.4, 11.79, 8.892], [9.194, 6.54, 11.669], [3.357, 4.374, 6.028], [9.356, 3.699, 7.739], [11.853, 1.423, 4.297], [3.484, 8.089, 5.689], [4.056, 3.889, 1.563], [3.333, 7.866, 8.015], [8.84, 8.436, 0.872], [3.086, 11.3, 4.313], [8.717, 2.985, 0.509], [4.168, 3.221, 11.515], [0.86, 5.903, 3.822], [11.032, 5.159, 0.058], [7.273, 8.73, 8.994], [11.842, 8.995, 11.649], [3.195, 1.344, 6.667], [7.115, 11.493, 0.873], [3.641, 0.093, 2.182], [3.217, 5.521, 8.196], [10.188, 8.22, 5.046], [5.284, 2.241, 4.899], [1.101, 1.27, 8.953], [2.519, 7.414, 3.35], [9.966, 2.869, 10.684], [1.585, 9.335, 4.431], [8.85, 10.173, 4.565], [4.896, 10.627, 1.059], [1.841, 9.504, 12.087], [2.425, 7.537, 0.962], [10.885, 11.162, 12.047], [3.3, 5.16, 10.559], [12.189, 8.786, 6.166], [9.296, 9.926, 9.512], [5.9, 6.887, 3.134], [4.772, 9.943, 5.22], [10.583, 7.945, 9.961], [8.731, 10.382, 11.8], [11.73, 11.039, 6.394], [4.276, 6.918, 11.841], [7.564, 4.19, 5.521], [1.732, 0.924, 0.993], [0.419, 2.401, 2.28], [4.083, 9.752, 11.143], [1.747, 4.356, 2.214], [5.62, 5.685, 1.125], [0.515, 4.185, 10.057], [6.397, 2.759, 11.037], [10.75, 11.532, 4.328], [5.692, 12.164, 7.083], [11.21, 11.207, 8.624], [11.158, 0.863, 10.785], [0.644, 11.15, 1.069], [11.343, 3.392, 5.442], [0.843, 5.422, 8.017], [0.978, 0.517, 5.968], [12.067, 10.096, 2.959], [6.859, 1.603, 0.895], [5.608, 9.235, 3.011], [10.939, 6.726, 3.341], [10.623, 3.531, 1.733], [1.07, 5.705, 0.351], [2.393, 1.77, 11.052], [5.068, 1.98, 2.533], [1.024, 4.671, 5.796], [4.192, 6.183, 4.595]]}}, "structure_relaxed_by_dft": {"cubic_cell_side_angstrom": 12.24, "positions_angstrom": {"H": [[6.595, 0.34, 4.986], [12.205, 10.242, 9.161], [7.239, 8.17, 10.406], [1.839, 9.313, 9.209], [2.408, 10.995, 8.019], [7.289, 6.729, 3.651], [12.213, 1.371, 11.703], [6.83, 0.05, 8.018]], "N": [[4.66, 8.228, 10.856], [1.548, 1.503, 7.322], [2.566, 0.24, 5.457], [1.205, 2.63, 9.999], [5.362, 10.456, 6.851], [1.574, 5.155, 11.051], [4.394, 10.607, 9.627], [11.197, 4.142, 10.881], [1.859, 8.338, 8.92], [5.909, 0.779, 5.598], [11.749, 0.541, 9.164], [2.329, 0.447, 9.883], [3.907, 2.691, 5.884], [4.227, 0.585, 7.795]], "O": [[7.545, 7.403, 8.045], [8.166, 3.319, 6.748], [6.175, 3.612, 5.067], [10.732, 3.237, 6.997], [9.369, 7.512, 6.178], [9.354, 5.404, 7.787], [7.395, 5.727, 6.075], [8.512, 4.243, 4.201], [9.273, 3.128, 9.212]], "Si": [[8.427, 6.529, 7.041], [7.369, 4.757, 12.07], [10.941, 8.328, 1.636], [0.306, 7.694, 8.371], [7.684, 9.811, 2.347], [10.088, 4.505, 3.783], [5.126, 9.506, 8.398], [3.351, 11.771, 8.89], [9.145, 6.481, 11.619], [3.367, 4.355, 6.064], [9.384, 3.76, 7.741], [11.925, 1.507, 4.285], [3.51, 8.039, 5.81], [4.081, 3.865, 1.547], [3.345, 7.816, 8.146], [8.765, 8.401, 0.752], [3.076, 11.315, 4.31], [8.727, 2.989, 0.55], [4.16, 3.182, 11.508], [0.924, 5.851, 3.828], [11.015, 5.175, 0.094], [7.27, 8.705, 9.016], [11.801, 9.03, 11.674], [3.168, 1.331, 6.664], [7.076, 11.505, 0.767], [3.66, 0.113, 2.197], [3.24, 5.47, 8.253], [10.426, 8.098, 5.065], [5.288, 2.25, 4.901], [1.065, 1.274, 8.949], [2.523, 7.432, 3.368], [9.949, 2.9, 10.709], [1.572, 9.381, 4.371], [9.55, 9.887, 3.732], [4.884, 10.603, 1.086], [1.796, 9.526, 12.121], [2.426, 7.546, 0.983], [10.83, 11.194, 12.017], [3.293, 5.13, 10.603], [0.094, 8.827, 6.222], [9.266, 9.936, 9.468], [5.895, 6.876, 3.127], [4.706, 9.945, 5.274], [10.558, 7.947, 9.986], [8.696, 10.387, 11.728], [11.686, 11.04, 6.415], [4.255, 6.904, 11.826], [7.575, 4.213, 5.518], [1.739, 0.897, 0.988], [0.457, 2.417, 2.24], [4.054, 9.752, 11.162], [1.799, 4.339, 2.206], [5.611, 5.694, 1.114], [0.506, 4.195, 10.08], [6.382, 2.714, 10.973], [10.701, 11.728, 4.42], [5.674, 12.174, 7.104], [11.177, 11.206, 8.643], [11.142, 0.896, 10.779], [0.55, 11.163, 1.093], [11.376, 3.428, 5.475], [0.86, 5.441, 8.06], [0.941, 0.516, 5.975], [11.992, 10.126, 3.011], [6.859, 1.611, 0.863], [5.571, 9.225, 3.087], [10.994, 6.624, 3.337], [10.646, 3.523, 1.747], [1.068, 5.701, 0.393], [2.372, 1.756, 11.052], [5.118, 1.984, 2.549], [1.05, 4.69, 5.836], [4.221, 6.195, 4.657]]}}, "run_times": ["melt and quenches on learned NEPs in LAMMPS, and an anneal on PET-MAD-S 1.6, 6 runs (103 to 107 atoms): 2,112 to 5,500 s each on 4 vCPUs (AMD EPYC, Intel Xeon).", "r²SCAN+rVV10 relaxation in VASP, 6 runs (103 to 107 atoms): 524 to 2,309 s each on 16 vCPUs (AMD EPYC, Intel Xeon).", "r²SCAN response to a field in VASP, 4 runs (104 to 107 atoms): 1,815 to 5,041 s each on 16 vCPUs (AMD EPYC).", "r²SCAN response to a field in VASP (again, by damped steps, as the Born charges had missed their sum rule), 3 runs (104 to 107 atoms): 2,098 to 12,105 s each on 16 vCPUs (AMD EPYC, Intel Xeon).", "r²SCAN+rVV10 force constants in VASP, 4 runs (104 to 107 atoms): 720 to 1,164 s each on 16 vCPUs (AMD EPYC).", "r²SCAN+rVV10 elastic constants in VASP, 6 runs (103 to 107 atoms): 693 to 1,852 s each on 16 vCPUs (AMD EPYC, Intel Xeon).", "HSE06 levels in VASP, 4 runs (104 to 107 atoms): 110 to 183 s each on 16 vCPUs (AMD EPYC, Intel Xeon).", "r²SCAN optical spectrum in VASP, 4 runs (104 to 107 atoms): 389 to 1,404 s each on 16 vCPUs (AMD EPYC, Intel Xeon)."]}